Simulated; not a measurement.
{"formula": "Pt5Ag2ZnB2", "space_group": "P4/mbm", "property": "electric field gradients and quadrupole couplings", "method": {"name": "r²SCAN", "program": "dft", "known_error": "These runs use's own PAW data, which differ from the ground state's."}, "notes": ["The gradients are for atoms at rest. Vzz is the tensor's principal value of largest size. A coupling is the size of eQVzz/h, for the isotope's tabulated quadrupole moment Q (Stone, IAEA, INDC(NDS)-0833, 2021). A site's number counts its element's sites in the structure's order.", "Spin–orbit coupling is left out, which can move the gradients at and beside Pt. In our tests it moved some heavy elements' by next to nothing, and Bi's in Bi₂Se₃ by over half."], "caution": "Some of these results are doubtful; see the notes after them.", "values": {"sites": {"Pt1": {"Vzz_1e21_V_per_m2": -5.08, "asymmetry": 0.67, "Vzz_axis": "at right angles to c"}, "Pt2": {"Vzz_1e21_V_per_m2": -9.74, "asymmetry": 0.9, "Vzz_axis": "along c"}, "Ag": {"Vzz_1e21_V_per_m2": -1.89, "asymmetry": 0.15}, "Zn": {"Vzz_1e21_V_per_m2": 1.42, "asymmetry": 0.0, "isotope": "67Zn", "quadrupole_coupling_size_MHz": 4.18, "highest_NQR_line_MHz": 1.25}, "B": {"Vzz_1e21_V_per_m2": 0.66, "asymmetry": 0.92, "isotope": "11B", "quadrupole_coupling_size_MHz": 0.649, "highest_NQR_line_MHz": 0.367}}}, "structure": {"cell": {"a": 9.928, "c": 2.803}, "sites": [["Pt", "2c", 0, 0.5, 0.5], ["Pt", "8j", 0.0527, 0.2214, 0.5], ["Ag", "4g", 0.188, 0.688, 0], ["Zn", "2a", 0, 0, 0], ["B", "4g", 0.3702, 0.8702, 0]], "relaxed_in": "r²SCAN", "starting_structure": "a calculated one from the Alexandria database"}, "ground_state": {"method": "r²SCAN", "program": "dft", "energy_above_hull_meV_per_atom": 52, "magnetic_order": "none"}, "notes_on_the_results": {"notes": ["At Pt1, a coarser mesh of k-points changes the gradient by 8%.", "By Löwdin's projections in the DFT code, Pt1's d orbitals hold 8.90 electrons, and dxy + dx²−y² − (dxz + dyz)/2 − dz² is +0.20, with z along the axis of Vzz; Pt2's d orbitals hold 9.04 electrons, and dxy + dx²−y² − (dxz + dyz)/2 − dz² is +0.14, with z along the axis of Vzz. These counts move charge from anions to cations, so they compare only between sites with like neighbours, and to about 0.03 electron. A positive imbalance makes Vzz more positive, but uneven p orbitals, which aren't counted, often outweigh it.", "The gradient at Pt1 and Pt2 is what is left of large parts that cancel.", "At Ag, Zn and B, a coarser mesh of k-points may change the gradient by up to a quarter, or by 0.04 × 10²¹ V/m² where it is small.", "We haven't compared a gradient at Pt1 and Pt2 with measurement, so the known error doesn't cover it.", "Where the asymmetry is near 1, Vzz's sign and axis say little."]}, "run_times": {"this_property": ["r²SCAN single point with electric field gradients (20 atoms, 700 k-points): 70 s on 4 vCPUs (Intel Xeon).", "r²SCAN single point with electric field gradients on a coarser k-mesh as a check (20 atoms, 324 k-points): 40 s on 4 vCPUs (Intel Xeon).", "r²SCAN single point (20 atoms, 324 k-points): 28 s on 16 vCPUs (Intel Xeon).", "Together these used 15 vCPU-minutes."]}}